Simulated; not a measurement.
{"formula": "La5AsS4", "space_group": "I4/mmm", "property": "plasma frequency and Fermi velocity", "method": {"name": "r²SCAN+rVV10", "program": "The DFT code and BoltzTraP2 26.3.1", "known_error": "In our tests on 28 metals, its plasma frequencies missed the measured ones by 13% in the median and were mostly too high, most of all in the magnets Fe and FeSn, at 1.7 and 2.6 times the measured."}, "notes": ["BoltzTraP2 interpolated the bands from 572 irreducible k-points. The sums over the Fermi surface are at 300 K, without spin–orbit coupling. The plasma frequency is Drude's, unscreened. All electrons are taken to have one mean free path λ, which isn't calculated. Correlations that make electrons heavier are left out."], "values": {"plasma_frequency_eV": 4.63, "rms_fermi_velocity_1e5_m_per_s": 6.86, "resistivity_times_mean_free_path_1e-16_ohm_m2": 16.6, "lowest_plasma_frequency_eV": 4.34, "highest_plasma_frequency_eV": 4.77, "resistivity_times_mean_free_path_along_best_axis_1e-16_ohm_m2": 15.1, "resistivity_times_mean_free_path_along_worst_axis_1e-16_ohm_m2": 20.7}, "structure": {"cell": {"a": 4.195, "c": 29.65}, "sites": [["La", "2a", 0, 0, 0], ["La", "4e", 0, 0, 0.2007], ["La", "4e", 0, 0, 0.3983], ["As", "2b", 0, 0, 0.5], ["S", "4e", 0, 0, 0.101], ["S", "4e", 0, 0, 0.2994]], "relaxed_in": "r²SCAN+rVV10", "starting_structure": "a calculated one from the Alexandria database"}, "ground_state": {"method": "r²SCAN+rVV10", "program": "dft", "energy_above_hull_meV_per_atom": 8, "magnetic_order": "none"}, "notes_on_the_results": {"notes": ["The plasma frequency is 4.77 eV in the ab plane and 4.34 along c, with a root mean square of 4.63. On their own k-mesh, these sums have 0.45 states per eV and atom at the Fermi level.", "The resistivity times λ is 15.1 × 10⁻¹⁶ Ω m² in the ab plane and 20.7 along c, with a harmonic mean of 16.6."]}, "run_times": {"this_property": ["r²SCAN+rVV10 single point with band energies, 7 runs (10 atoms, 200 k-points): from 9 s (bands at 40 k-points) to 31 s (bands at 572 k-points) on 16 vCPUs (AMD EPYC), summing to 2.5 min.", "BoltzTraP2, band interpolation and Boltzmann transport, 4 runs (10 atoms, 7 bands): from 5 s (40 irreducible k-points) to 8 s (572 irreducible k-points) on 4 vCPUs (AMD EPYC), summing to 25 s.", "Together these used 41 vCPU-minutes."]}}